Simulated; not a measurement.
{"formula": "Mn2Co2Al7", "space_group": "C2/m", "property": "magnetic ground state among collinear orders", "method": {"name": "r²SCAN", "program": "dft", "known_error": "On metals of V to Ni other than oxides and halides in our tests, it told rightly whether a magnet has a net moment or is an antiferromagnet in 82 of 96, made strong magnets' net moments 14% too large on average, and gave moments to 13 of 22 that have no magnetic order. Its competing phases and elements may have used one too. Put on one zero, their energies agreed within 0.13 meV per atom in nine of ten, but about one magnetic run in fifty ended in another state."}, "notes": ["The moments are spins alone, and a site's is that within a sphere whose radius is about 0.4 of its atom's shortest bond.", "A label such as Al1 counts that element's sites, in the structure's order.", "r²SCAN puts the magnetic metals Cr, Fe and Co too low in energy beside many of their compounds, so one that has been made can seem unstable, most of all where that element is among its competing phases.", "r²SCAN can give a metal moments that are too large, or that the real one lacks, and can choose the wrong order."], "caution": "Some of these results are doubtful; see the notes after them.", "structure": {"cell": {"a": 6.356, "b": 7.558, "c": 6.446, "beta": 104.35}, "sites": [["Mn", "4i", 0.39, 0, 0.6539], ["Co", "4g", 0, 0.2998, 0], ["Al", "2c", 0, 0, 0.5], ["Al", "4i", 0.1806, 0, 0.94], ["Al", "8j", 0.2121, 0.3004, 0.6938]], "relaxed_in": "r²SCAN", "starting_structure": "a calculated one from the Alexandria database"}, "values": {"magnetic_order": "antiferromagnetic", "kind_of_order_is_decided_in_this_method": true, "net_moment_μB_per_formula_unit": 0.0, "site_moments_μB": {"Mn": [2.65, -2.65], "Co": [1.15, -1.15], "Al1": [0.09, -0.09]}, "list_of_orders": [{"order": "spins opposed in none of the Mn–Mn pairs at 2.63 Å, none of the Co–Mn pairs at 2.70 Å, 1/3 of the Co–Co pairs at 3.19 Å and half of the Co–Mn pairs at 4.33 Å", "energy_meV_per_magnetic_atom": -9.1}, {"order": "the ground state's order (spins opposed in none of the Mn–Mn pairs at 2.63 Å, none of the Co–Mn pairs at 2.70 Å, 2/3 of the Co–Co pairs at 3.19 Å and all of the Co–Mn pairs at 4.33 Å)", "energy_meV_per_magnetic_atom": -9.0}, {"order": "parallel spins", "energy_meV_per_magnetic_atom": 0}, {"order": "spins opposed in all of the Mn–Mn pairs at 2.63 Å, none of the Co–Mn pairs at 2.70 Å, 2/3 of the Co–Co pairs at 3.19 Å and all of the Co–Mn pairs at 4.33 Å", "energy_meV_per_magnetic_atom": 77}]}, "ground_state": {"method": "r²SCAN", "program": "dft", "energy_above_hull_meV_per_atom": 78}, "notes_on_the_results": {"notes": ["By their coarse meshes of k-points, the list's energies can be several meV off.", "Spins are parallel out to 3.03 Å, and opposed in all of the Co–Co pairs at 3.27 Å and in none of the Mn–Mn pairs at 4.33 Å.", "This is the lowest state found from 28 collinear starts. The list's distances and energies, per Mn or Co atom, are from rougher runs with fewer k-points, on the structure relaxed from parallel spins. With the two compared states relaxed and with the full k-points, this state lies 25 meV per Mn or Co atom below parallel spins. The order that is lowest in the list has no final run to set against this one, so the pattern of the opposed spins is in doubt. The list leaves out further states, from +48 up.", "This order ends lower than in the list, after a relaxation that strains the crystal by up to 2.0% and shifts atoms by up to 0.05 Å."]}}